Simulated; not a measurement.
{"formula": "K3SiF7", "space_group": "P4/mbm", "property": "Bader charges", "method": {"name": "r²SCAN, with Bader's analysis of the density", "program": "our DFT code", "known_error": "In our tests on over 100 crystals, our DFT code's and VASP's mean charges of an element differed by 0.01 e in the median, and by about 0.3 e at most, in perchlorates, where our DFT code's match a calculation with all the electrons."}, "notes": ["A Bader charge is not an oxidation state: in a salt it's usually smaller, and in an alloy it also counts how the atoms share the space.", "Our own script averages the atoms' charges, and gives any maximum of the density on a bond between two like atoms of a non-metal or metalloid to those atoms.", "The remaining notes are on the crystal's structure and ground state.", "The gap of a halide in r²SCAN is typically 25 to 35% too narrow, by our tests."], "structure": {"cell": {"a": 7.623, "c": 5.521}, "sites": [["K", "2a", 0, 0, 0], ["K", "4h", 0.1919, 0.6919, 0.5], ["Si", "2d", 0, 0.5, 0], ["F", "2b", 0, 0, 0.5], ["F", "4g", 0.1567, 0.6567, 0], ["F", "8k", 0.3899, 0.8899, 0.2191]], "relaxed_in": "r²SCAN", "starting_structure": "a calculated one from the Materials Project"}, "values": {"mean_charges_e": {"K": 0.91, "Si": 3.41, "F": -0.88}, "mean_basin_volumes_Å3": {"K": 18.9, "Si": 2.3, "F": 14.5}}, "ground_state": {"method": "r²SCAN", "program": "our DFT code", "energy_above_hull_meV_per_atom": 0, "magnetic_order": "none"}, "run_times": {"this_property": ["Our DFT code, r²SCAN single point with Bader charges (22 atoms, 175 k-points): 25 s on 4 vCPUs (AMD EPYC)."]}}